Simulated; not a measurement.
{"formula": "Bi2MgO5", "space_group": "Pbca", "property": "point defect", "of": {"defect": "interstitial H"}, "method": {"name": "HSE06 supercell at one k-point, with the atoms held where r²SCAN left them after a search in PBEsol, and corrected for its size", "program": "VASP 6.6.1, with our DFT code for the band gap and the permittivities, and pydefect 0.10.1 for the correction", "known_error": "Hydrogen's levels were 0.09 eV from measured ones on average in eight semiconductors."}, "notes": ["Charges from +1 to −1 were calculated, in a supercell of 128 atoms whose images lie 11.0 Å apart. There, at one mean-value k-point, away from Γ, VASP relaxed twelve defect structures with PBEsol, and then, with r²SCAN, the best at each charge that the defect held. A relaxation stops, often at its first step in the second functional, once it is predicted to gain under 4 meV more in the first or 8 meV in the second, and that gain is counted. One that runs out of steps may have up to 50 meV left. The size correction (after Kumagai and Oba) uses a static permittivity of 16 to 22 by axis.", "VASP then ran HSE06 on three of the defect's structures and on the perfect cell, with the atoms held. Those are the states that were stable in r²SCAN or might become so, and the hybrid hasn't tested any other charge. The valence-band top is the perfect cell's highest level, moved by r²SCAN's step from its k-point to the true top, and the gap of 1.7 eV is HSE06's by our DFT code. These values leave out spin–orbit coupling, which hardly changes the ground state's gap.", "Only its likeliest places were calculated, so a lower one may have been missed. Only the nearest neighbours are listed, so longer bonds may be left out."], "caution": "Some of these results are doubtful; see the notes after them.", "structure": {"cell": {"a": 5.506, "b": 16.031, "c": 10.122}, "sites": [["Bi", "8c", 0.1134, 0.2478, 0.137], ["Bi", "8c", 0.1042, 0.0648, 0.8834], ["Mg", "8c", -0.053, 0.5987, 0.1438], ["O", "8c", 0.0262, 0.6797, 0.6889], ["O", "8c", 0.1049, 0.5119, 0.7694], ["O", "8c", 0.1806, 0.6353, 0.0058], ["O", "8c", 0.1871, 0.5512, 0.4811], ["O", "8c", 0.3197, 0.1699, 0.2714]], "relaxed_in": "r²SCAN", "starting_structure": "a calculated one from the Materials Project"}, "values": {"host_band_gap_eV": 1.66, "stable_charges": [1, -1], "further_charges_may_be_stable": true, "transition_levels": [{"charges": "+1/-1", "above_valence_band_eV": 1.47, "below_conduction_band_eV": 0.2}]}, "ground_state": {"method": "r²SCAN", "program": "our DFT code", "energy_above_hull_meV_per_atom": 34, "magnetic_order": "none"}, "notes_on_the_results": {"notes": ["As the Fermi level rises through the gap, the defect's charge goes from +1 to −1. (+1/−1) lies 1.47 eV above the valence-band top and 0.20 eV below the conduction-band bottom. It takes more than one electron at once, but there the charge 0 lies 0.06 eV higher, so near that a negative U isn't shown.", "Counting from the valence-band top, the study from r²SCAN's energies, in the same gap, has (+1/0) not settled.", "At a charge of +1, it has 1 O at 1.00 Å. At a charge of −1, it has 1 O at 0.98 Å.", "The remaining notes are on the crystal's structure and ground state.", "The crystal's relaxation moved far from the starting structure.", "At its size, the gap in r²SCAN is typically 20 to 40% too narrow, by our tests, and can be under half the real one."]}, "run_times": {"this_property": ["Our DFT code, r²SCAN single point (64 atoms, 12 k-points): 30 s on 4 vCPUs (Intel Xeon Platinum 8488C).", "Our DFT code, HSE06 single point with band energies (64 atoms, 8 k-points, bands at 1 k-point): 5.0 min on 32 vCPUs (AMD EPYC).", "Our DFT code, r²SCAN single point with band energies (64 atoms, 30 k-points, bands at 4 k-points): 49 s on 4 vCPUs (Intel Xeon 6975P-C).", "Our DFT code, r²SCAN DFPT Γ-point phonons, permittivity and Born charges with their ground state (64 atoms, 30 k-points, further k-points of its own for the field's response): 24 min on 16 vCPUs (AMD EPYC).", "pydefect, finite-size charge corrections, 24 runs: 2 to 8 s each on 4 vCPUs, summing to 90 s.", "Its runs, timed or not, include those on the perfect crystal, and the semilocal search for the defect's structures."]}}